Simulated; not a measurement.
{"formula": "MgGeF6", "space_group": "P312", "property": "relaxed structure and formation energy", "method": {"name": "r²SCAN", "program": "dft", "known_error": "On oxides and halides in our tests, it missed measured formation enthalpies by 0.07 eV per atom and volumes by 1% on average. Its competing phases and elements may have used any of our builds. Put on one zero, their energies agreed within 0.13 meV per atom in nine of ten, but about one magnetic run in fifty ended in another state."}, "notes": ["A learned potential took the relaxation's first steps, and DFT finished it. No distortion of lower symmetry was looked for, except any that an order of spins or orbitals brings, so the crystal may be unstable against one.", "The hull is built from a list of measured and predicted phases of these elements, in the same method. Most of those were relaxed by a learned potential and then loosely by DFT, which in a few left the potential's cell as it was.", "The formation energy is relative to hcp Mg, diamond Ge and F₂ molecules.", "The gap of a halide in r²SCAN is typically 25 to 35% too narrow, by our tests."], "values": {"formation_energy_eV_per_atom": -3.117, "energy_above_hull_meV_per_atom": 23, "cohesive_energy_eV_per_atom": 4.47, "band_gap_eV": 7.03, "gap_is_direct": false, "least_direct_gap_eV": 7.16, "density_g_per_cm3": 3.97, "volume_Å3_per_atom": 11.03, "magnetic_order": "none", "dimensions_of_bonding": 3, "is_polar": false, "nearest_neighbours_Å": {"Ge–F": 1.8, "Mg–F": 2.0}, "neighbours": {"Mg": "6 F at 2.00 Å [MgF₆ octahedron, angles 87 to 97°]", "Ge": "6 F at 1.80 Å [GeF₆ octahedron]", "F": "1 Ge at 1.80 Å and 1 Mg at 2.00 Å"}, "shortest_distances_of_other_pairs_Å": {"Mg–Ge": 3.55}, "lowest_mixture_of_other_formulas": [{"formula": "GeF4", "space_group": "Cmce", "share_of_atoms": 0.625, "formation_energy_eV_per_atom": -2.532, "structure_is_from": "our own calculations"}, {"formula": "MgF2", "space_group": "P4_2/mnm", "share_of_atoms": 0.375, "formation_energy_eV_per_atom": -3.835, "structure_is_from": "the Materials Project"}], "energy_above_that_mixture_meV_per_atom": -96}, "structure": {"cell": {"a": 4.762, "c": 4.491}, "sites": [["Mg", "1a", 0, 0, 0], ["Ge", "1d", "1/3", "2/3", 0.5], ["F", "6l", 0.0328, 0.3533, 0.2654]], "relaxed_in": "r²SCAN", "before_relaxation": {"source": "a calculated one from the Alexandria database", "space_group": "P312", "cell": {"a": 4.859, "c": 4.562}, "sites": [["Mg", "1a", 0, 0, 0], ["Ge", "1d", "1/3", "2/3", 0.5], ["F", "6l", 0.0354, 0.3533, 0.265]]}}, "notes_on_the_results": {"notes": ["Through its 6 F, Mg shares corners with 6 Ge. Through its 6 F, Ge shares corners with 6 Mg.", "The crystal lies 23 meV per atom above another structure of this formula, one built by analogy with a form of MgSnF₆, in space group R-3. That structure has a formation energy of −3.140 eV per atom and 12.0 Å³ per atom, and is listed with 8 atoms in its primitive cell. On its own mesh of k-points, that structure's gap is 7.2 eV in r²SCAN.", "The GeF₄ in the mixture lies 4 meV per atom below a measured form, which is in space group I-43m (COD 1530188).", "No moments survive from a start with parallel spins.", "The band gap is indirect, from a point near k = (0.33, 0.33, 0.02) to Γ. The least direct gap lies at Γ. Here k is in the reciprocal axes of the conventional cell."]}, "run_times": {"relaxation_and_ground_state": ["The learned potential PET-MAD, first guess at the structure, which DFT may not use (8 atoms): 12 s on 4 vCPUs (AMD EPYC).", "r²SCAN single point, 2 runs (8 atoms): 8 s (5×5×5 k-mesh, spin-polarised) and 10 s (576 k-points) on 4 vCPUs (Intel Xeon).", "r²SCAN relaxation (8 atoms, 5×5×5 k-mesh, 6 steps): 9 s on 4 vCPUs (Intel Xeon).", "r²SCAN single point with band energies, 2 runs (8 atoms, 5×5×5 k-mesh): 7 s (bands at 31 k-points) and 16 s (bands at 107 k-points) on 4 vCPUs (Intel Xeon).", "Together these used 4.1 vCPU-minutes."]}}